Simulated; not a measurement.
{"formula": "Co2FeF6", "space_group": "P4_2/mnm", "property": "effective masses", "method": {"name": "r²SCAN+U without spin–orbit coupling or phonons, as the bare bands' conductivity masses, averaged over each edge's carriers at 300 K", "program": "The DFT code and BoltzTraP2 26.3.1"}, "notes": ["A carrier's mass is the harmonic mean over directions.", "The distance to the next band is the least at one k-point, among the states within 0.1 eV of the edge.", "The moments are held in their order, which a real crystal may have lost at 300 K. Another order, even of nearly the same energy, can halve or double a heavy mass.", "Values are capped at 50 mₑ. A heavier mass is only rough, and the interpolation's noise can make it far too light.", "These masses can depend strongly on the U, and with the same U two codes differed by a quarter in one of our tests. Real carriers in such a crystal may hop as small polarons, which are left out.", "The remaining notes are on the crystal's structure and ground state.", "In our tests on five chlorides and bromides, the gap in r²SCAN with a U was up to 1.5 eV too narrow. We have tested no fluoride, whose gap may be several eV too narrow.", "r²SCAN+U can choose the wrong magnetic order, or give one to a crystal that really has none."], "caution": "Some of these results are doubtful; see the notes after them.", "structure": {"cell": {"a": 4.693, "c": 9.689}, "sites": [["Co", "4e", 0, 0, 0.3332], ["Fe", "2a", 0, 0, 0], ["F", "4f", 0.3043, 0.3043, 0], ["F", "8j", 0.3024, 0.3024, 0.3305]], "relaxed_in": "r²SCAN+U (U = 2.3 eV on Co and 2.5 eV on Fe)", "starting_structure": "a guess, made by putting other elements into another crystal's structure, and relaxing or resizing it with learned potentials"}, "values": {"electron_mass_mₑ": "over 50", "electron_masses_by_direction_mₑ": {"in the ab plane": "over 50", "along c": "over 50"}, "electron_density_of_states_mass_mₑ": 34, "effective_density_of_conduction_states_at_300_K_per_cm3": 5e+21, "conduction_bottom_at": "A", "distance_to_the_next_conduction_band_of_its_spin_eV": 0.09, "hole_mass_mₑ": "over 50", "hole_masses_by_direction_mₑ": {"in the ab plane": "over 50", "along c": "over 50"}, "hole_density_of_states_mass_mₑ": 25, "effective_density_of_valence_states_at_300_K_per_cm3": 3.1e+21, "valence_top_at": "M", "distance_to_the_next_valence_band_of_its_spin_eV": 1.12}, "ground_state": {"method": "r²SCAN+U", "program": "dft", "energy_above_hull_meV_per_atom": 2, "magnetic_order": "antiferromagnetic"}, "notes_on_the_results": {"notes": ["Electrons, whose edge lies at A: 130 mₑ in the ab plane and 640 along c, with a harmonic mean of 180. Their density-of-states mass, with all bands and valleys, is 33.9 mₑ. At the edge's own wavevector, the next band of its spin lies 0.12 eV higher. Among the states within 0.1 eV of the edge, that vertical distance falls to about 0.09 eV.", "The valence band comes within 0.02 eV of its top at A too.", "Holes, whose edge lies at M: 66 mₑ in the ab plane and 2600 along c, with a harmonic mean of 97. Their band comes within 0.02 eV of that edge at A, where the gap counts as direct. Their density-of-states mass, with all bands and valleys, is 25.0 mₑ. At the edge's own wavevector, the next band of its spin lies 1.20 eV lower. Among the states within 0.1 eV of the edge, that vertical distance falls to about 1.12 eV."], "on_the_method": {"known_error": "We have no test on magnets or on bands as narrow as its electrons' and holes', whose masses depend strongly on the functional and the U, and whose real carriers often hop as small polarons."}}, "run_times": {"this_property": ["r²SCAN+U single point with band energies, 4 runs (18 atoms, 192 k-points, spin-polarised): from 17 s (bands at 64 k-points) to 54 s (bands at 320 k-points) on 16 vCPUs (AMD EPYC), summing to 2.2 min.", "BoltzTraP2, band interpolation and Boltzmann transport (18 atoms, 8 bands, 85 irreducible k-points): 4 s on 4 vCPUs (AMD EPYC).", "Together these used 36 vCPU-minutes."]}}